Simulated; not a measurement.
{"formula": "Ba4SbPO", "space_group": "I4mm", "property": "infrared spectrum", "method": {"name": "r²SCAN+rVV10, from the harmonic vibrations at Γ and the Born charges, with the response to a field in r²SCAN", "program": "dft", "known_error": "In our tests of r²SCAN on 200 measured infrared and Raman lines of 41 crystals, half of the frequencies were within 1.6% and nine in ten within 7%, soft ones worst, but no intensity was compared with a measurement."}, "notes": ["By symmetry, the optical modes are B1, seen in Raman spectra alone; and 5A1 + 6E, seen in both Raman and infrared spectra.", "Only a few kinds of bond are examined in naming a mode's motion, so it may also stretch others.", "The lines are at their harmonic, transverse frequencies. Stability away from Γ wasn't calculated. Intensities are areas, averaged over directions and for a mole of the formula as it's written. A relative one has the largest as 100, and is null where symmetry forbids the line. Brackets give the direction of the field that is absorbed. Only the main shares of the kinetic energy are given.", "The values leave out spin–orbit coupling.", "The remaining notes are on the crystal's structure and ground state.", "Without spin–orbit coupling, a narrow gap in r²SCAN+rVV10 of a compound of Sb, Te, Hg or Tl can be too wide as well as too narrow.", "With spin–orbit coupling a gap in r²SCAN+rVV10 is usually too narrow, so it needn't be nearer the real one than the gap without."], "values": {"infrared_active_lines": 11, "strongest_line_cm-1": 248, "its_intensity_km_per_mol": 1127, "total_intensity_km_per_mol": 3991, "highest_polar_longitudinal_frequency_cm-1": 310, "lines": [{"frequency_cm-1": 36, "symmetry": "E (⊥ c)", "relative_intensity": 16, "raman_active": true, "kinetic_energy": "Ba 87%"}, {"frequency_cm-1": 53, "symmetry": "B1", "relative_intensity": null, "raman_active": true, "kinetic_energy": "Ba 100%"}, {"frequency_cm-1": 57, "symmetry": "E (⊥ c)", "relative_intensity": 2, "raman_active": true, "kinetic_energy": "Ba 83%, Sb 16%"}, {"frequency_cm-1": 79, "symmetry": "E (⊥ c)", "relative_intensity": 15, "raman_active": true, "kinetic_energy": "Sb 57%, Ba 42%"}, {"frequency_cm-1": 82, "symmetry": "A1 (∥ c)", "relative_intensity": 2, "raman_active": true, "kinetic_energy": "Ba 93%"}, {"frequency_cm-1": 99, "symmetry": "E (⊥ c)", "relative_intensity": 76, "raman_active": true, "kinetic_energy": "Ba 63%, P 30%"}, {"frequency_cm-1": 109, "symmetry": "A1 (∥ c)", "relative_intensity": 22, "raman_active": true, "kinetic_energy": "Sb 74%, Ba 25%"}, {"frequency_cm-1": 119, "symmetry": "E (⊥ c)", "relative_intensity": 35, "raman_active": true, "kinetic_energy": "P 60%, Ba 38%"}, {"frequency_cm-1": 127, "symmetry": "A1 (∥ c)", "relative_intensity": 0, "raman_active": true, "kinetic_energy": "Ba 94%"}, {"frequency_cm-1": 201, "symmetry": "A1 (∥ c)", "relative_intensity": 40, "raman_active": true, "kinetic_energy": "P 92%"}, {"frequency_cm-1": 248, "symmetry": "E (⊥ c)", "relative_intensity": 100, "raman_active": true, "kinetic_energy": "O 89%", "motion": "stretches Ba–O"}, {"frequency_cm-1": 272, "symmetry": "A1 (∥ c)", "relative_intensity": 47, "raman_active": true, "kinetic_energy": "O 93%", "motion": "stretches Ba–O"}]}, "structure": {"cell": {"a": 5.131, "c": 18.069}, "sites": [["Ba", "2a", 0, 0, 0], ["Ba", "2a", 0, 0, 0.3591], ["Ba", "4b", 0, 0.5, 0.1623], ["Sb", "2a", 0, 0, 0.8057], ["P", "2a", 0, 0, 0.536], ["O", "2a", 0, 0, 0.1414]], "relaxed_in": "r²SCAN+rVV10", "starting_structure": "a calculated one from the Alexandria database"}, "ground_state": {"method": "r²SCAN+rVV10", "program": "dft", "energy_above_hull_meV_per_atom": 2, "magnetic_order": "none"}, "notes_on_the_results": {"notes": ["The Born charges, as means over directions and each element's atoms, are 2.58 for Ba, −3.47 for Sb, −3.69 for P and −3.16 for O."]}, "run_times": {"this_property": ["r²SCAN+rVV10 finite-difference Γ-point phonons with their ground state, 2 runs (7 atoms): 33 s (100 k-points) and 92 s (392 k-points) on 16 vCPUs (AMD EPYC).", "r²SCAN DFPT permittivity and Born charges with their ground state (7 atoms, 100 k-points, 600-point k-mesh for the density and further k-points of its own for the field's response): 70 s on 16 vCPUs (AMD EPYC).", "Together these used 52 vCPU-minutes."]}}